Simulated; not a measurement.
{"formula": "La5NiAu2", "space_group": "Pbam", "property": "electric field gradients and quadrupole couplings", "method": {"name": "r²SCAN", "program": "our DFT code", "known_error": "In our tests on 74 crystals, 83 quadrupole couplings of various elements lay typically 10% from the measured ones, and within 25% four times in five, though small ones can be far off."}, "notes": ["The gradients are for atoms at rest. Vzz is the tensor's principal value of largest size. A coupling is the size of eQVzz/h, for the isotope's tabulated quadrupole moment Q (Stone, IAEA, INDC(NDS)-0833, 2021). A site's number counts its element's sites in the structure's order. The gradients are calculated with harder PAW data than usual, which can change the gradients at elements other than Au by about a tenth.", "Spin–orbit coupling is left out, which can move the gradients at and beside Au. In our tests it moved some heavy elements' by next to nothing, and Bi's in Bi₂Se₃ by over half.", "The gradient at Ni is less sure than the known error says. In our repeats of gradients over 0.3 × 10²¹ V/m² that passed our other checks, our DFT code's and VASP's sizes differed by over a quarter at 17 of 48 sites of Ni and 12 of 44 of Ir, against 4% of all others.", "At La1, La2, La3 and Ni, a coarser mesh of k-points may change the gradient by up to a quarter, or by 0.04 × 10²¹ V/m² where it is small."], "structure": {"cell": {"a": 9.095, "b": 12.745, "c": 4.06}, "sites": [["La", "2a", 0, 0, 0], ["La", "4g", 0.1558, 0.2893, 0], ["La", "4h", 0.1707, 0.569, 0.5], ["Ni", "2c", 0, 0.5, 0], ["Au", "4h", 0.0684, 0.8229, 0.5]], "relaxed_in": "r²SCAN", "starting_structure": "a calculated one from the Alexandria database"}, "values": {"sites": {"La1": {"Vzz_1e21_V_per_m2": 15.5, "asymmetry": 0.21, "isotope": "139La", "quadrupole_coupling_size_MHz": 77.3, "highest_NQR_line_MHz": 16.5}, "La2": {"Vzz_1e21_V_per_m2": -5.5, "asymmetry": 0.41, "isotope": "139La", "quadrupole_coupling_size_MHz": 27.4, "highest_NQR_line_MHz": 5.77}, "La3": {"Vzz_1e21_V_per_m2": -8.14, "asymmetry": 0.8, "isotope": "139La", "quadrupole_coupling_size_MHz": 40.6, "highest_NQR_line_MHz": 8.1}, "Ni": {"Vzz_1e21_V_per_m2": -9.97, "asymmetry": 0.41, "isotope": "61Ni", "quadrupole_coupling_size_MHz": 39.0, "highest_NQR_line_MHz": 20.1}}}, "ground_state": {"method": "r²SCAN", "program": "our DFT code", "energy_above_hull_meV_per_atom": 13, "magnetic_order": "none"}, "notes_on_the_results": {"notes": ["By Löwdin's projections, Au's d orbitals hold 9.56 electrons, and dxy + dx²−y² − (dxz + dyz)/2 − dz² is 0.00, with z along the axis of Vzz. These counts move charge from anions to cations, so they compare only between sites with like neighbours, and to about 0.03 electron. A positive imbalance makes Vzz more positive, but uneven p orbitals, which aren't counted, often outweigh it."]}, "run_times": {"this_property": ["Our DFT code, r²SCAN single point with electric field gradients, 2 runs (16 atoms, 800 eV cutoff): 1.7 min (192 k-points) and 2.7 min (432 k-points) on 16 vCPUs (AMD EPYC).", "Our DFT code, r²SCAN single point (16 atoms, 192 k-points): 40 s on 16 vCPUs (AMD EPYC).", "Together these used 81 vCPU-minutes."]}}